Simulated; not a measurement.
{"subject": "SiGe with Bi on 3.12% of the Ge sites (7.3×10²⁰ cm⁻³)", "series": ["Dopants on 3.12% of the Ge sites of SiGe (7.3×10²⁰ cm⁻³)", "Bi on Ge in SiGe"], "host": {"name": "SiGe", "space_group": "F-43m", "conventional_vectors_ang": {"a": [5.547, 0.0, 0.0], "b": [0.0, 5.547, 0.0], "c": [0.0, 0.0, 5.547]}, "about": "Its lattice was relaxed beforehand in our DFT code, with r²SCAN. It's an ordered model of an alloy whose real crystals are usually disordered.", "conduction_edge_at": "0.83 of the way from Γ to X", "valence_edge_at": "Γ"}, "cell": {"about": "One neutral dopant in a periodic cell with the undoped lattice, so the dopants form an ordered array, all of them substitutional, with no pairs, clusters or compensating defects. It doesn't show whether so much can be dissolved, or how much of it would be active in a real sample. In particular, one neutral dopant can't form a negative DX centre by taking another's electron.", "formula": "Ge31Si32Bi", "nearest_dopants_apart_ang": 11.1, "vectors_ang": [[11.094, 0.0, 0.0], [0.0, 11.094, 0.0], [0.0, 0.0, 11.094]]}, "structure": {"method": "r²SCAN in VASP 6.6.1 (our patched build), on a k-mesh of 3×3×3, through Γ, with our own optimiser. PBEsol first relaxed 6 starts with no symmetry in a cell of 64 atoms: the dopant on its site, with its neighbours moved out or in, with a bond broken in either of two ways, and shaken. r²SCAN then relaxed the lowest few there, each with the symmetry that it nearly had, and the best once more with no symmetry and a bond stretched. A form with less symmetry is taken only if it's lower by about 0.03 eV. In r²SCAN, a dopant whose valence differs from the replaced atom's began with a moment, and unless one is given lost it, or was lower without it. A hybrid's own relaxation, which wasn't run, might trap a carrier that this leaves free.", "site": "Ge site, beside 4 Si", "point_group": "-43m", "keeps_the_site's_symmetry": true, "dopant's_move_ang": 0.0, "bonds_ang": ["Si 2.631", "Si 2.631", "Si 2.631", "Si 2.631"], "the_replaced_atom's_bonds_ang": ["Si 2.402", "Si 2.402", "Si 2.402", "Si 2.402"], "atoms_near_the_dopant_ang": ["Bi 0.000 0.000 0.000", "Si -1.519 -1.519 1.519", "Si -1.519 1.519 -1.519", "Si 1.519 -1.519 -1.519", "Si 1.519 1.519 1.519", "Ge -0.014 2.809 2.809", "Ge 0.014 2.809 -2.809", "Ge 0.014 -2.809 2.809", "Ge -0.014 -2.809 -2.809", "Ge 2.809 -0.014 2.809", "Ge 2.809 0.014 -2.809", "Ge 2.809 2.809 -0.014", "Ge 2.809 -2.809 0.014", "Ge -2.809 0.014 2.809", "Ge -2.809 -0.014 -2.809", "Ge -2.809 2.809 0.014", "Ge -2.809 -2.809 -0.014"]}, "lattice_strain": {"method": "r²SCAN in VASP 6.6.1 (our patched build): the doped cell's stress, less the undoped cell's and corrected for the plane waves' cutoff and the forces left on its atoms, over the host's stiffness. This is the strain that would free the cell, to first order, averaged over the dopant's orientations. It includes the free carriers' own effect. The bands below are at the undoped lattice, and the gap's further change is the undoped host's under this strain, in r²SCAN.", "known_error": "Against measured lattices, for 17 dopants in Si, Ge, diamond, GaAs, GaSb and two oxides, the median error in the strain over the dopants' density was 0.25 Å³, or 9%, with every sign right, which passed our check. In those oxides, Nb's in SrTiO₃ was 1% too large, and Sn's in In₂O₃ 37% too small. It has no layered host.", "mean_linear_strain_percent": 0.323, "linear_strain_over_the_dopants'_density_ang3": 4.41, "gap's_further_change_eV": 0.015}, "bands": {"method": "Each method is a self-consistent run in VASP 6.6.1 (our patched build) on the structure above, with a Gaussian smearing of 0.08 eV and no spin–orbit coupling. Our own script unfolds its orbitals by projecting them on the host's Bloch states. A doped cell's band edge is where most of the weight of the host's edge state has gone, so the dopant's own states may lie in the gap beyond it. Where the dopant splits degenerate states, an edge or valley is the mean of those that fold onto one k-point of the cell. Changes are from the same cell with no dopant, and an edge's own shift is against the mean potential at the cores of the host's atoms beyond the dopant's neighbours. A share on an atom is that of the weight within all the atoms' spheres. Carriers count as free where over half of their orbital (or 35%, if that gives a whole number of them) lies on the host's few states nearest the edge, or nearly all on its nearest dozen, and the edge itself holds some. Two filled orbitals that share one such state evenly count as one. The plane waves reach 330 eV, with the PAW files Bi_d_GW, Ge_GW and Si_GW. The undoped host's Fermi surface for that many carriers comes from fine k-meshes of its primitive cell, in the same method, at 0 K, and gives the rigid bands' values. The unfolded band's shift and slope at 4 pairs of k-points then give the values with the dopant, and those with the same carriers in a uniform background in its place. Those points lie away from the array's Bragg planes, on HSE06's surface for the nearest of 0.5, 1, 2 or 3 carriers in the cell. An ordered array also slows an orbital just by mixing in the host's states that it folds nearby, as a random alloy wouldn't. So the slope is divided by that which the same mixture of up to 14 of the nearest would have in the rigid bands. The Fermi level and the edges keep the array's repulsion between those states, except among nearly level ones, whose mean is taken. The optical mass is ne²/ε₀ωp², with ωp unscreened, so a measured plasma edge lies lower by about √ε∞. It has no enhancement by phonons. None of these functionals has the carriers' dynamical screening, which narrows a real doped crystal's gap, and only the hybrid has part of their exchange. The array folds host states near the conduction edge onto each other, and the dopant's self-consistent potential mixes them. The scattering potential is the root-mean-square matrix element between those that first become nearly level, about 0.04 eV from the edge and 0.57 Å⁻¹ apart, times the cell's volume. Where a second band is nearly level at the same wavevector, the mean includes the element with it too, which may be zero by symmetry. In the Born approximation the rate of scattering between them goes as its square. It isn't a mobility, and says nothing of scattering between other states. It's left out where the dopant mixes them strongly with further levels.", "known_error": "The masses missed our check against measured plasma energies: for 10 pairs of host and dopant, HSE06's median error was 32%, and the meta-GGAs' 19 to 34%. In HSE06, Mo in In₂O₃ got no mass, and counts as a miss. P in Ge was within 1%, Sn in In₂O₃ about 10% too light, C in GaAs 45% too heavy, and Nb in SrTiO₃ 65% too light. Two labs' masses for Al in ZnO themselves differ by a factor of 1.8. The rise of the absorption edge, or of the Fermi level over the valence edge, missed our check: for 10 donors in oxides and GaN, HSE06's was always above the measured one, by a median of 0.24 eV, or 82%, and the meta-GGAs' by 0.23 to 0.29 eV. It had the right order in 39 of the 41 pairs of one lab's samples that differ by over 0.05 eV. The gap's narrowing by carriers missed our check: for Si in β-Ga₂O₃ and Zn in GaAs, HSE06 gave only about 12% of that inferred from measurements, and the meta-GGAs about 5%. In our tests on F in ZnO and Al in Si, a cutoff of 620 eV with finer grids moved the meta-GGAs' change of gap, Fermi level and mass by at most 1%. For Al in 54 atoms of Si, a finer k-mesh moved HSE06's by 3%, 1% and under 1%. The array's shape matters. For 147 dopants in two shapes of cell, scaled to one concentration, r²SCAN's change of gap differed by a median of 0.012 eV (28% of it), and for one in ten by over 0.04 eV, or more than its own size. Between two shapes of cell, for 120 donors and acceptors in r²SCAN, the dopant's effect on the Fermi level differed by a median of 0.006 eV (2% of its depth), and for one in ten by over 0.04 eV (9%). Its effect on the mass differed by under 4% of the mass for nine in ten.", "HSE06, a screened hybrid": {"k_mesh": "2×2×2, shifted off Γ", "spin": "It was run without spin.", "outcome": "Each dopant gives 1 free electron to the host's conduction band, or 7.3×10²⁰ cm⁻³.", "undoped_gap_eV": 1.091, "gap_change_eV": -0.072, "conduction_edge": {"shift_eV": -0.094, "weight_kept_percent": 91, "on_the_dopant_percent": 5.9}, "valence_edge": {"shift_eV": -0.022, "weight_kept_percent": 99, "on_the_dopant_percent": 2.6}, "next_valleys": [{"band": "conduction", "at": "L", "from_the_edge_when_undoped_eV": 0.427, "change_eV": 0.046}], "free_electrons": {"with_the_dopant": {"fermi_level_above_the_valence_edge_eV": 1.24, "optical_mass_in_electron_masses": 0.344, "unscreened_plasma_energy_eV": 1.71}, "undoped_in_a_uniform_background": {"gap_change_eV": -0.026, "fermi_level_above_the_conduction_edge_eV": 0.244, "optical_mass_in_electron_masses": 0.356, "unscreened_plasma_energy_eV": 1.69}, "undoped_with_rigid_bands": {"fermi_level_above_the_conduction_edge_eV": 0.242, "optical_mass_in_electron_masses": 0.358, "unscreened_plasma_energy_eV": 1.68, "states_at_the_fermi_level_per_eV_cm3": 4.8e+21}}, "band_at_the_fermi_surface": {"slope_over_the_undoped_band's": 1.04, "at_each_pair_of_k_points": [1.07, 1.02, 1.07, 1.02], "with_only_the_seven_nearest_put_down_to_the_array": 1.04, "with_the_array's_own_slowing": 0.83, "weight_kept_percent": 71, "on_the_dopant_percent": 7.8, "mostly_in_its_shell": "s", "on_the_replaced_atom_when_undoped_percent": 1.7}, "scattering_potential_for_electrons_eV_ang3": 28.0}, "r²SCAN, a meta-GGA": {"k_mesh": "6×6×6, shifted off Γ", "spin": "It was run without spin.", "outcome": "Each dopant gives 1 free electron to the host's conduction band, or 7.3×10²⁰ cm⁻³.", "undoped_gap_eV": 0.774, "gap_change_eV": -0.05, "conduction_edge": {"shift_eV": -0.078, "weight_kept_percent": 92, "on_the_dopant_percent": 5.5}, "valence_edge": {"shift_eV": -0.028, "weight_kept_percent": 99, "on_the_dopant_percent": 2.5}, "next_valleys": [{"band": "conduction", "at": "L", "from_the_edge_when_undoped_eV": 0.421, "change_eV": 0.031}], "free_electrons": {"with_the_dopant": {"fermi_level_above_the_conduction_edge_eV": 0.213, "fermi_level_above_the_valence_edge_eV": 0.937, "optical_mass_in_electron_masses": 0.36, "unscreened_plasma_energy_eV": 1.68}, "undoped_in_a_uniform_background": {"gap_change_eV": -0.008, "fermi_level_above_the_conduction_edge_eV": 0.234, "optical_mass_in_electron_masses": 0.367, "unscreened_plasma_energy_eV": 1.66}, "undoped_with_rigid_bands": {"fermi_level_above_the_conduction_edge_eV": 0.234, "optical_mass_in_electron_masses": 0.368, "unscreened_plasma_energy_eV": 1.66, "states_at_the_fermi_level_per_eV_cm3": 4.9e+21}, "rigid_bands'_change_with_spin_orbit_coupling": {"fermi_level's_depth_eV": 0.0, "optical_mass_percent": 0}}, "band_at_the_fermi_surface": {"slope_over_the_undoped_band's": 1.02, "at_each_pair_of_k_points": [1.04, 1.0, 1.05, 1.0], "with_only_the_seven_nearest_put_down_to_the_array": 1.02, "with_the_array's_own_slowing": 0.84, "weight_kept_percent": 73, "on_the_dopant_percent": 7.4, "mostly_in_its_shell": "s", "on_the_replaced_atom_when_undoped_percent": 1.6}, "scattering_potential_for_electrons_eV_ang3": 26.0}, "TASK, a meta-GGA made for band gaps": {"k_mesh": "6×6×6, shifted off Γ", "spin": "It was run without spin.", "outcome": "Each dopant gives 1 free electron to the host's conduction band, or 7.3×10²⁰ cm⁻³.", "undoped_gap_eV": 1.105, "gap_change_eV": -0.09, "conduction_edge": {"shift_eV": -0.119, "weight_kept_percent": 84, "on_the_dopant_percent": 6.9, "split_between": [{"shift_eV": -0.119, "weight_percent": 84}, {"shift_eV": 0.042, "weight_percent": 8}]}, "valence_edge": {"shift_eV": -0.029, "weight_kept_percent": 99, "on_the_dopant_percent": 2.5}, "next_valleys": [{"band": "conduction", "at": "L", "from_the_edge_when_undoped_eV": 0.541, "change_eV": 0.06}], "free_electrons": {"with_the_dopant": {"fermi_level_above_the_valence_edge_eV": 1.225, "optical_mass_in_electron_masses": 0.342, "unscreened_plasma_energy_eV": 1.72}, "undoped_in_a_uniform_background": {"gap_change_eV": -0.025, "fermi_level_above_the_conduction_edge_eV": 0.239, "optical_mass_in_electron_masses": 0.349, "unscreened_plasma_energy_eV": 1.7}, "undoped_with_rigid_bands": {"fermi_level_above_the_conduction_edge_eV": 0.237, "optical_mass_in_electron_masses": 0.351, "unscreened_plasma_energy_eV": 1.7, "states_at_the_fermi_level_per_eV_cm3": 4.6e+21}}, "band_at_the_fermi_surface": {"slope_over_the_undoped_band's": 1.02, "at_each_pair_of_k_points": [1.06, 1.0, 1.05, 1.0], "with_only_the_seven_nearest_put_down_to_the_array": 1.03, "with_the_array's_own_slowing": 0.8, "weight_kept_percent": 64, "on_the_dopant_percent": 8.9, "mostly_in_its_shell": "s", "on_the_replaced_atom_when_undoped_percent": 1.6}, "scattering_potential_for_electrons_eV_ang3": 40.0, "notes": ["The mass with the dopant is rough, and may change much with the cell, since the band keeps only 64% of its weight at the sampled k-points."]}, "LAK, a meta-GGA made for gaps and bonding": {"k_mesh": "6×6×6, shifted off Γ", "spin": "It was run without spin.", "outcome": "Each dopant gives 1 free electron to the host's conduction band, or 7.3×10²⁰ cm⁻³.", "undoped_gap_eV": 1.112, "gap_change_eV": -0.063, "conduction_edge": {"shift_eV": -0.09, "weight_kept_percent": 86, "on_the_dopant_percent": 6.8, "split_between": [{"shift_eV": -0.09, "weight_percent": 86}, {"shift_eV": 0.05, "weight_percent": 7}]}, "valence_edge": {"shift_eV": -0.027, "weight_kept_percent": 99, "on_the_dopant_percent": 2.5}, "next_valleys": [{"band": "conduction", "at": "L", "from_the_edge_when_undoped_eV": 0.451, "change_eV": 0.04}], "free_electrons": {"with_the_dopant": {"fermi_level_above_the_conduction_edge_eV": 0.2, "fermi_level_above_the_valence_edge_eV": 1.248, "optical_mass_in_electron_masses": 0.371, "unscreened_plasma_energy_eV": 1.65}, "undoped_in_a_uniform_background": {"gap_change_eV": -0.003, "fermi_level_above_the_conduction_edge_eV": 0.226, "optical_mass_in_electron_masses": 0.374, "unscreened_plasma_energy_eV": 1.64}, "undoped_with_rigid_bands": {"fermi_level_above_the_conduction_edge_eV": 0.226, "optical_mass_in_electron_masses": 0.374, "unscreened_plasma_energy_eV": 1.64, "states_at_the_fermi_level_per_eV_cm3": 5.1e+21}}, "band_at_the_fermi_surface": {"slope_over_the_undoped_band's": 1.01, "at_each_pair_of_k_points": [1.03, 0.98, 1.05, 0.99], "with_only_the_seven_nearest_put_down_to_the_array": 1.01, "with_the_array's_own_slowing": 0.8, "weight_kept_percent": 65, "on_the_dopant_percent": 9.2, "mostly_in_its_shell": "s", "on_the_replaced_atom_when_undoped_percent": 1.7}, "scattering_potential_for_electrons_eV_ang3": 34.0, "notes": ["The mass with the dopant is rough, and may change much with the cell, since the band keeps only 65% of its weight at the sampled k-points."]}}, "repeat_in_a_second_code": {"method": "This case was drawn to be run in PBEsol in both VASP and Quantum ESPRESSO 7.5 (PseudoDojo's norm-conserving potentials, at 90 Ry), on the same structure and k-points. That tests the programs and potentials, and not the functional or our unfolding, since both take VASP's weights. Nor are these strains predictions, as the atoms aren't at rest in PBEsol.", "gap_change_eV": {"VASP": -0.043, "Quantum ESPRESSO": -0.043, "difference_percent": 0}, "conduction_band's_slope_over_the_undoped_one's": {"VASP": 1.027, "Quantum ESPRESSO": 1.027, "difference_percent": 0}, "scattering_potential_for_electrons_eV_ang3": {"VASP": 23, "Quantum ESPRESSO": 23, "difference_percent": 0}, "linear_strain_over_the_dopants'_density_ang3": {"VASP": 3.9, "Quantum ESPRESSO": 3.91, "difference_percent": 0}}, "run_times": ["PBEsol bands of the doped cell in Quantum ESPRESSO (64 atoms): 1,943 s on 32 vCPUs (AMD EPYC).", "PBEsol bands of the undoped cell in Quantum ESPRESSO (64 atoms): 1,261 s on 32 vCPUs (AMD EPYC)."]}